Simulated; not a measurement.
{"subject": "Segregation of Cu in place of Al to the coincidence interface of NiAl(110) with Ru(0001)", "series": ["Guests in place of Al at the coincidence interface of NiAl(110) with Ru(0001), in which the guest changes", "Cu in place of Al at the interfaces of NiAl (CsCl type), in which the other material or the faces that meet changes"], "method": "Plane-wave PAW r²SCAN, at a cutoff of 480 eV, with no spin–orbit coupling, zero-point energy or entropy. The periodic cell has 172 sites and one guest for every 0.93 nm² of the interface, 8.1 Å from its images. Its size is fixed, and its second interface, whose atoms are held, is 14.3 Å away across the NiAl. The learned potential PET-MAD proposed forms at the interface from 61 starts. r²SCAN relaxed 10 of those forms, mostly the likeliest to be lowest. The perfect crystal, in a cell of 128 sites, was searched likewise. Throughout, the perfect crystal included, the guest replaces one Al atom. It may prefer another sort of site, which isn't compared here. A guest beside a vacancy wasn't tried, and a large one may lie lower there. Nor was it tried on the sites of the Ru or inside that, where it may lie lower. Relaxations ran to 0.015 eV/Å, looser than the program's default, on 4 k-points with a Gaussian smearing of 0.25 eV. Each energy is a single point on 25 k-points, at a smearing of 0.15 eV, with a search for lower electronic states, extrapolated to no smearing. In those the program solves a few k-points and interpolates to the rest, which isn't its default, and the search's trials take a coarser mesh. The other cells' meshes are about as dense. The other methods are such single points on r²SCAN's lowest structures, scaled to their own volume of NiAl: PBEsol (360 eV, lengths × 0.9993) and RPBE (360 eV, lengths × 1.0186). Neighbours are an element's atoms up to 1.25 times as far as its nearest. A segregation energy is a form's energy less that of the guest's lowest form in the perfect crystal, so a negative one means that the interface binds it. Whether the guest would dissolve or precipitate isn't tested.", "known_errors": "In our tests on 6 cases at interfaces, twice the area moved the lowest segregation energy by 0.04 eV on average (8% of the mean size, and at most 0.11 eV), and the change in the work of separation by 0.07 eV on average (8% of the mean size, and at most 0.18 eV). Harder searches on other potentials found a form over 0.05 eV lower, in the bulk or at the interface, in none of 20 random cases, and on the faces in 4 of 20. None of those tests had a compound wire or SiO2. ", "lab_check": "Too few measurements could be compared to pass or fail our segregation energies at interfaces. Against the only one, a loosely measured enthalpy at Al's interface with Al₂O₃, r²SCAN bound the guest too weakly, by 57% of the measured size.", "clean_interface": {"method": "r²SCAN", "surface_cells_of_wire_and_partner": [8, 15], "angle_between_their_shortest_lattice_vectors_deg": 30.0, "wire_strain_percent": 0, "partner_principal_strains_percent": [-0.2, -2.2], "wire_thickness_A": 14.3, "partner_thickness_A": 8.7, "wire_atoms_in_a_full_layer": 16, "wire_atoms_added_at_the_interface": 0, "wires_outer_layers": [{"atoms": 16, "spacing_from_the_partners_first_layer_A": 2.24}], "pairs_across_the_interface": {"Al-Ru": {"shortest_A": 2.43, "within_3.2_A": {"pairs_per_nm2": 25.9, "mean_A": 2.75}}, "Ni-Ru": {"shortest_A": 2.44, "within_3.24_A": {"pairs_per_nm2": 24.8, "mean_A": 2.77}}}, "work_of_separation_J_m2": 3.7, "work_of_parting_one_layer_within_the_wire_J_m2": 3.58, "found_by": "learned potentials' searches over translations and the number of the wire's formula units, with the lowest forms relaxed in r²SCAN. The orientation and termination were chosen, and the interface was kept sharp."}, "in_the_perfect_crystal": [{"form": "in place of Al", "r²SCAN": {"site_without_the_guest": {"neighbours": "8 Ni at a mean 2.48 Å and 6 Al at a mean 2.86 Å", "Voronoi_volume_A3": 11.7}, "guest_to_neighbours_A": {"Ni": [2.5, 2.5, 2.51, 2.51, 2.51, 2.51, 2.51, 2.51], "Al": [2.82, 2.82, 2.82, 2.82, 2.82, 2.82]}, "guest_Voronoi_volume_A3": 11.9, "largest_move_of_the_host_A": 0.04, "guest_Bader_charge_e": -0.11}}], "at_the_interface": [{"form": "in place of Al, 3.1 Å from the plane", "such_places_per_nm2": 1.08, "r²SCAN": {"site_without_the_guest": {"neighbours": "8 Ni at a mean 2.51 Å and 6 Al at a mean 2.82 Å", "Voronoi_volume_A3": 11.9}, "guest_to_neighbours_A": {"Ni": [2.5, 2.51, 2.51, 2.51, 2.55, 2.55, 2.63, 2.64], "Al": [2.61, 2.61, 2.8, 2.82, 2.87, 2.88]}, "guest_Voronoi_volume_A3": 12.0, "largest_move_of_the_host_A": 0.08, "guest_Bader_charge_e": -0.2, "segregation_energy_eV": -0.11}}, {"form": "in place of Al, 3.1 Å from the plane", "such_places_per_nm2": 1.08, "r²SCAN": {"site_without_the_guest": {"neighbours": "8 Ni at a mean 2.50 Å and 6 Al at a mean 2.82 Å", "Voronoi_volume_A3": 11.9}, "guest_to_neighbours_A": {"Ni": [2.51, 2.51, 2.51, 2.51, 2.54, 2.56, 2.61, 2.63], "Al": [2.63, 2.63, 2.78, 2.83, 2.87, 2.87]}, "guest_Voronoi_volume_A3": 12.0, "largest_move_of_the_host_A": 0.12, "guest_Bader_charge_e": -0.19, "segregation_energy_eV": -0.09}}, {"form": "in place of Al, 3.2 Å from the plane (the tightest site)", "such_places_per_nm2": 1.08, "r²SCAN": {"site_without_the_guest": {"neighbours": "8 Ni at a mean 2.46 Å and 6 Al at a mean 2.92 Å", "Voronoi_volume_A3": 11.5}, "guest_to_neighbours_A": {"Ni": [2.42, 2.44, 2.45, 2.45, 2.5, 2.5, 2.51, 2.51], "Al": [2.73, 2.73, 2.79, 2.81, 3.11, 3.12]}, "guest_Voronoi_volume_A3": 11.6, "largest_move_of_the_host_A": 0.05, "guest_Bader_charge_e": -0.14, "segregation_energy_eV": 0.0}}, {"form": "in place of Al, 3.2 Å from the plane", "such_places_per_nm2": 1.08, "r²SCAN": {"site_without_the_guest": {"neighbours": "8 Ni at a mean 2.45 Å and 6 Al at a mean 2.91 Å", "Voronoi_volume_A3": 11.5}, "guest_to_neighbours_A": {"Ni": [2.41, 2.44, 2.44, 2.45, 2.49, 2.49, 2.51, 2.52], "Al": [2.73, 2.73, 2.8, 2.81, 3.09, 3.11]}, "guest_Voronoi_volume_A3": 11.6, "largest_move_of_the_host_A": 0.05, "guest_Bader_charge_e": -0.14, "segregation_energy_eV": 0.01}}, {"form": "in place of Al, 3.1 Å from the plane", "such_places_per_nm2": 1.08, "r²SCAN": {"site_without_the_guest": {"neighbours": "8 Ni at a mean 2.49 Å and 6 Al at a mean 2.86 Å", "Voronoi_volume_A3": 11.8}, "guest_to_neighbours_A": {"Ni": [2.5, 2.5, 2.51, 2.51, 2.53, 2.53, 2.56, 2.58], "Al": [2.69, 2.69, 2.79, 2.88, 2.88, 2.89]}, "guest_Voronoi_volume_A3": 12.0, "largest_move_of_the_host_A": 0.16, "guest_Bader_charge_e": -0.15, "segregation_energy_eV": 0.02}}, {"form": "in place of Al, 3.1 Å from the plane", "such_places_per_nm2": 1.08, "r²SCAN": {"site_without_the_guest": {"neighbours": "8 Ni at a mean 2.47 Å and 6 Al at a mean 2.87 Å", "Voronoi_volume_A3": 11.7}, "guest_to_neighbours_A": {"Ni": [2.5, 2.51, 2.51, 2.51, 2.51, 2.51, 2.52, 2.53], "Al": [2.75, 2.75, 2.8, 2.85, 2.85, 2.89]}, "guest_Voronoi_volume_A3": 11.9, "largest_move_of_the_host_A": 0.14, "guest_Bader_charge_e": -0.12, "segregation_energy_eV": 0.05}}, {"form": "in place of Al, 1.1 Å from the plane (the roomiest site)", "such_places_per_nm2": 2.16, "r²SCAN": {"site_without_the_guest": {"neighbours": "6 Ni at a mean 2.49 Å, 3 Ru at a mean 2.74 Å and 4 Al at a mean 2.90 Å", "Voronoi_volume_A3": 12.6}, "guest_to_neighbours_A": {"Ni": [2.43, 2.47, 2.52, 2.54, 2.54, 2.57], "Ru": [2.48, 2.94, 2.97], "Al": [2.62, 2.73, 2.91, 3.02]}, "guest_Voronoi_volume_A3": 12.6, "largest_move_of_the_host_A": 0.13, "guest_Bader_charge_e": -0.11, "segregation_energy_eV": 0.21}}], "lowest_form": {"segregation_energy_eV": {"r²SCAN": -0.11, "PBEsol": -0.12, "RPBE": -0.1}, "agreement": "The methods agree on the sign. In r²SCAN, PBEsol and RPBE the interface binds the guest. They span 0.02 eV, or 17% of the largest."}, "cohesion": {"method": "The cell is parted between its two materials by 13 Å of vacuum, with a dipole correction, and relaxed. The change in the work of separation is the guest's energy on the faces less that in its lowest form at the interface (Rice and Wang's measure), so a positive one strengthens it and a negative one embrittles it. This is ideal brittle parting, with no plasticity, and it matters only as far as the guest gathers there. r²SCAN relaxed 2 of the potential's forms on the faces. The two materials stay joined at the cell's second interface.", "lab_check": "This sort missed its lab check, of the sign of a guest's effect on adhesion. With the guest in the lowest form that counted on either face, r²SCAN (in some cases r²SCAN+rVV10) had the right sign in 12 of 13 cases where it lowers a measured adhesion, and in 6 of 11 where it raises one (3 of 11 before we found values on oxides' faces unsound, and stopped counting them). With the guest kept on the wire's face those were 9 of 13 and 9 of 11. Most of the measurements are loose, and a bare face can be far more reactive than a real one.", "doubts": ["Some of these results are doubtful; see the notes after them."], "with_the_guest_on_the_face_of_the_wire": {"form": "in place of Al, 2.2 Å beneath the outermost plane of the face of NiAl", "r²SCAN": {"site_without_the_guest": {"neighbours": "8 Ni at a mean 2.46 Å and 6 Al at a mean 2.88 Å", "Voronoi_volume_A3": 11.5}, "guest_to_neighbours_A": {"Ni": [2.42, 2.42, 2.47, 2.47, 2.49, 2.49, 2.49, 2.49], "Al": [2.79, 2.79, 2.84, 2.84, 2.92, 2.92]}, "guest_Voronoi_volume_A3": 11.6, "largest_move_of_the_host_A": 0.05, "guest_Bader_charge_e": -0.09, "change_in_work_function_eV": 0.0, "segregation_energy_eV": 0.1}, "change_in_work_of_separation_eV_per_guest": {"r²SCAN": 0.22, "PBEsol": 0.23, "RPBE": 0.21}, "at_this_coverage": {"r²SCAN": {"J_m2": 0.04, "percent_of_the_clean_work": 1.0}}, "agreement": "The methods agree on the sign. In r²SCAN, PBEsol and RPBE it raises the work of this parting, which may not be the easiest. They span 0.02 eV, or 9% of the largest."}, "with_the_guest_on_the_face_of_the_other_material": "No form there counted, so there's no value, though that parting may be the easier one.", "notes_on_the_results": {"doubts": ["The clean NiAl parts more easily within itself, so this isn't where the joint would break, and its own atoms may also gain by staying on the other face."]}}, "structure": {"about": "The lowest form at the interface, relaxed in r²SCAN, in Å, from the guest outwards. The interface is normal to z.", "cell": [[0.0, 8.099, 0.0], [-11.454, -4.05, 0.0], [-1.27, 0.0, 22.998]], "atoms": "Cu 0.00 0.00 0.00; Ni -1.46 2.04 -0.05; Ni 1.44 -2.05 -0.05; Ni 1.44 2.05 -0.04; Ni -1.45 -2.04 -0.05; Ni 1.41 0.00 -2.12; Ni -1.43 0.00 -2.11; Al -0.01 -1.75 1.94; Al -0.02 1.75 1.94; Ni 1.72 0.00 1.99; Ni -1.71 0.00 2.01; Al 2.80 0.00 -0.14; Al -2.82 0.00 -0.11; Al -0.01 2.00 -2.06; Al -0.01 -2.00 -2.06; Al 0.00 4.05 -0.13; Ru 0.17 0.00 4.07; Al 2.85 2.02 -2.10; Al 2.85 -2.03 -2.10; Al -2.87 2.03 -2.10; Al -2.87 -2.03 -2.10; Al -2.90 -2.14 2.00; Al -2.90 2.14 2.00; Al -0.01 0.00 -4.13; Al 2.89 -2.21 1.99; Al 2.89 2.21 1.99; Ni 4.19 0.00 1.81; Ni -1.23 -4.05 1.91; Ni -4.30 0.00 1.75; Ni 1.21 4.05 1.94; Ni 4.27 2.03 -0.06; Ni 4.28 -2.04 -0.06; Ni -4.30 2.04 -0.07; Ni -4.30 -2.05 -0.07; Ni 4.28 0.00 -2.11; Ni 1.43 4.05 -2.11; Ni -4.30 0.00 -2.11; Ni -1.44 -4.05 -2.10; Ni 1.41 2.02 -4.12; Ni 1.41 -2.03 -4.12; Ni -1.44 2.03 -4.12; Ni -1.44 -2.03 -4.12; Ru -2.06 -1.34 4.21; Ru -2.06 1.34 4.22; Al 2.84 4.05 -0.05; Al -2.85 -4.05 -0.03; Al 2.84 0.00 -4.12; Ru 0.21 2.77 4.18; Ru 0.20 -2.76 4.18; Al -2.86 0.00 -4.12; Ru 2.47 -1.27 4.21; Ru 2.47 1.28 4.21; Al 5.70 0.00 -0.08; Al -0.01 -4.05 -4.12; Ru -4.38 0.01 4.20; Ru -2.15 -4.05 4.18; Ni 4.27 4.05 -2.10; Ni -4.37 -4.05 1.94; Ni -4.30 -4.05 -2.08; Ni 4.28 2.02 -4.13; Ni 4.28 -2.02 -4.13; Ni -4.31 2.02 -4.13; Ni -4.31 -2.02 -4.13; Ru 2.54 4.05 4.11; Ni 1.40 0.00 -6.15; Ni -1.43 0.00 -6.15; Ni 4.45 4.05 1.95; Ru 4.85 0.00 4.17; Al -5.72 -2.08 1.99; Al 5.71 2.02 -2.10; Al 5.71 -2.03 -2.10; Al 2.85 4.05 -4.14; Al -2.88 -4.05 -4.12; Ru -1.34 0.00 6.34; Al -0.02 2.02 -6.16; Al -0.02 -2.02 -6.16; Ru 0.94 -1.35 6.28; Ru 0.94 1.35 6.28; Ru -4.37 -2.70 4.20; Ru 4.76 2.73 4.20; Ru -1.34 2.71 6.28; Ru -1.34 -2.71 6.29; Al 5.71 4.05 -0.12; Al 5.72 0.00 -4.12; Al 2.84 2.03 -6.16; Al 2.84 -2.03 -6.16; Al -2.87 2.03 -6.16; Al -2.87 -2.03 -6.16; Ru 3.27 0.00 6.30; Ru -3.63 -1.34 6.30; Ru -3.63 1.34 6.30; Ni 4.28 0.00 -6.14; Ni -4.31 0.00 -6.14; Ni -1.45 -4.05 -6.15; Ni 1.42 4.05 -6.16; Ru 0.97 4.05 6.33; Ru 3.23 2.70 6.30; Ru 3.23 -2.69 6.30; Ru -4.37 -5.40 4.19; Al 5.71 4.05 -4.13; Al -0.02 0.00 -8.21; Ru 4.75 5.37 4.20; Ru -3.65 -4.05 6.32; Ru 0.19 0.00 8.38; Ni 4.27 4.05 -6.18; Ni -4.30 -4.05 -6.17; Al -5.72 -6.02 1.99; Ni 1.41 2.01 -8.23; Ni 1.41 -2.02 -8.23; Ni -1.44 2.01 -8.22; Ni -1.45 -2.02 -8.22; Al 2.83 0.00 -8.13; Al -2.87 0.00 -8.12; Ru -5.92 0.00 6.28; Al 5.71 2.02 -6.16; Al 5.71 -2.03 -6.16; Ru -2.09 1.35 8.44; Ru -2.09 -1.35 8.44; Ru 0.20 2.71 8.45; Ru 0.20 -2.71 8.45; Ru 2.48 -1.34 8.44; Ru 2.48 1.34 8.44; Ru -5.92 -2.70 6.31; Al -0.02 -4.05 -8.13; Ni 4.27 -2.05 -8.19; Ni 4.27 2.05 -8.19; Ni -4.30 2.04 -8.19; Ni -4.30 -2.04 -8.19; Ru -4.41 0.00 8.45; Ru -2.12 -4.05 8.40; Al 2.82 4.05 -8.23; Al -2.86 -4.05 -8.21; Ru 2.50 4.05 8.41; Ru 4.78 0.00 8.44; Ru -4.38 -2.69 8.43; Al 5.71 0.00 -8.15; Ru 4.77 2.70 8.43; Ru -5.92 -5.40 6.31; Ni -1.70 0.00 -10.22; Ni 1.66 0.00 -10.24; Al -0.02 1.80 -10.25; Al -0.02 -1.80 -10.25; Ru 0.91 1.32 10.52; Ru 0.91 -1.33 10.52; Ru -1.34 0.00 10.66; Al 5.72 4.05 -8.17; Al 2.88 2.16 -10.26; Al 2.88 -2.16 -10.26; Al -2.92 2.18 -10.25; Al -2.92 -2.18 -10.25; Ni 4.25 0.00 -10.03; Ni -4.24 0.00 -10.05; Ru -4.38 -5.41 8.43; Ru -1.35 2.78 10.53; Ru -1.35 -2.78 10.53; Ru 3.25 0.00 10.53; Ni 1.18 4.05 -10.19; Ni -1.26 -4.05 -10.19; Ru 4.77 5.40 8.43; Ru -3.60 1.28 10.53; Ru -3.60 -1.29 10.53; Ru 3.21 2.69 10.54; Ru 3.21 -2.70 10.54; Ru 1.00 4.05 10.58; Ni 4.38 4.05 -10.21; Ni -4.43 -4.05 -10.21; Al 5.71 2.04 -10.26; Al 5.71 -2.05 -10.26; Ru -3.71 -4.05 10.61; Ru -5.98 0.00 10.55; Ru -5.91 -2.72 10.54; Ru -5.91 -5.38 10.54"}, "run_times": ["relaxations with the learned potential PET-MAD, which propose the guest's sites, 3 runs (128 to 172 atoms): 65 to 263 s each on 16 vCPUs (AMD EPYC, Intel Xeon).", "r²SCAN relaxation, 14 runs (128 to 172 atoms): 86 to 1,271 s each on 8 vCPUs (AMD EPYC, AMD EPYC 9755, Intel Xeon).", "r²SCAN single point, with a search for lower electronic states, in the DFT code, 3 runs (128 to 172 atoms): 30 to 83 s each on one H200.", "PBEsol stresses of the perfect crystal, for its lattice, in the DFT code (2 atoms): 5 s on 16 vCPUs (AMD EPYC).", "PBEsol single point, with a search for lower electronic states, in the DFT code, 2 runs (128 to 172 atoms): 24 to 26 s each on one H200.", "PBEsol single point, with a search for lower electronic states, in the DFT code, 2 runs (128 to 172 atoms): 56 to 765 s each on 16 vCPUs (AMD EPYC).", "RPBE stresses of the perfect crystal, for its lattice, in the DFT code (2 atoms): 7 s on 16 vCPUs (AMD EPYC).", "RPBE single point, with a search for lower electronic states, in the DFT code, 2 runs (128 to 172 atoms): 21 to 24 s each on one H200.", "RPBE single point, with a search for lower electronic states, in the DFT code, 2 runs (128 to 172 atoms): 88 to 796 s each on 16 vCPUs (AMD EPYC).", "r²SCAN single point, with a search for lower electronic states, in the DFT code, 8 runs (172 atoms): 1,179 to 2,279 s each on 16 vCPUs (AMD EPYC, AMD EPYC 9755, Intel Xeon).", "PBEsol single point, with a search for lower electronic states, in the DFT code, 2 runs (172 atoms): 26 to 43 s each on one H100.", "RPBE single point, with a search for lower electronic states, in the DFT code, 2 runs (172 atoms): 27 to 43 s each on one H100.", "r²SCAN relaxation (172 atoms): 15 s on one H200.", "r²SCAN relaxation, 3 runs (172 atoms): 13 to 18 s each on one H100.", "r²SCAN single point, with a search for lower electronic states, in the DFT code (172 atoms): 88 s on one H100."]}